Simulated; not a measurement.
{"formula": "MgRuTeO6", "space_group": "P4_2nm", "property": "Mössbauer parameters", "of": {"nucleus": "99Ru"}, "method": {"name": "r²SCAN", "program": "dft", "known_error": "In our tests its isomer shifts missed 11 measured ones by 0.06 mm/s on average, of a range of 1.9."}, "notes": ["The parameters are for atoms at rest. Velocities are for the γ ray of 89.4 keV. The coupling is eQVzz, for the excited level's tabulated quadrupole moment Q of +231 mb (Stone, IAEA, INDC(NDS)-0833, 2021).", "The hyperfine field rests on the calculated magnetic order, leaves out its orbital and dipolar parts, which can be as large, and isn't given as a value. In our tests on two oxides, with parallel spins, it was 0.9 and 2.9 times the measured one.", "The isomer shift is against Ru metal, from the density at the nucleus by a straight line that is fitted to the measured shifts of 11 sites. Four of those are complex ions, which we calculated in salts of our own choice. We haven't compared this nucleus's calculated couplings with measured ones.", "Spin–orbit coupling is left out, which can move the gradients at and beside Te. In our tests it moved some heavy elements' by next to nothing, and Bi's in Bi₂Se₃ by over half.", "The gradients are those of the magnetic state, whose order, uneven filling of the orbitals or slight distortion can give a site a gradient or an asymmetry that the structure's symmetry forbids.", "The gradient at Ru depends on how its open d shell is filled, which spin–orbit coupling, left out here, can change. In our tests on four salts of Fe with nearly degenerate d orbitals, the splittings were mostly 1.6 to 3 times too large.", "The remaining notes are on the crystal's structure and ground state.", "The magnetic orders were compared without spin–orbit coupling, which is strong on Ru, and can change which is lowest.", "r²SCAN can choose the wrong magnetic order, or give one to a crystal that really has none."], "caution": "The crystal's structure or ground state is in some doubt; see the notes after the results.", "structure": {"cell": {"a": 4.596, "c": 9.228}, "sites": [["Mg", "2a", 0, 0, 0], ["Ru", "2a", 0, 0, 0.3329], ["Te", "2a", 0, 0, 0.6661], ["O", "4c", 0.189, 0.189, 0.4996], ["O", "4c", 0.1971, 0.1971, 0.8248], ["O", "4c", 0.202, 0.202, 0.1661]], "relaxed_in": "r²SCAN", "starting_structure": "a calculated one from the Alexandria database"}, "values": {"sites": {"Ru": {"isomer_shift_mm_per_s": -0.24, "quadrupole_coupling_mm_per_s": 1.39, "Vzz_1e21_V_per_m2": 18.0, "asymmetry": 0.09, "Vzz_axis": "at right angles to c (towards a neighbouring O)", "contact_hyperfine_field_T": null}}}, "ground_state": {"method": "r²SCAN", "program": "dft", "energy_above_hull_meV_per_atom": 0, "magnetic_order": "antiferromagnetic"}, "notes_on_the_results": {"notes": ["At Ru the calculation gives a contact hyperfine field of size 38.0 T.", "By Löwdin's projections, Ru's d orbitals hold 6.12 electrons, and dxy + dx²−y² − (dxz + dyz)/2 − dz² is +0.58, with z along the axis of Vzz. These counts move charge from anions to cations, so they compare only between sites with like neighbours, and to about 0.03 electron. A positive imbalance makes Vzz more positive, but uneven p orbitals, which aren't counted, often outweigh it.", "The remaining notes are on the crystal's structure and ground state.", "Without a U, the gap in r²SCAN of a compound with moments on an open d shell can be several times too narrow."]}, "run_times": {"this_property": ["r²SCAN single point with electric field gradients (36 atoms, 100 k-points, spin-polarised): 28 s on 16 vCPUs (AMD EPYC).", "r²SCAN single point (36 atoms, 100 k-points, spin-polarised): 34 s on 16 vCPUs (AMD EPYC).", "Together these used 17 vCPU-minutes."]}}